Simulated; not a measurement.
{"formula": "Zr5Ga2C3", "space_group": "R-3m", "property": "vacancy", "of": {"defect": "C vacancy", "site": ["C", "6c", 0, 0, 0.3614], "charge": 0}, "method": {"name": "r²SCAN supercell, relaxed in a fixed cell", "program": "dft", "known_error": "In 25 pure metals the vacancy's energy was 0.3 eV from the measured one on average and up to 1.1 eV off; no alloy or metallic compound was checked, and of magnetic compounds only two oxides, whose O vacancies were 0.3 and 0.9 eV too high."}, "notes": ["It is in a supercell of 90 atoms that repeats every 10.0 Å.", "In the compound the chemical potential of C is at most its element's, and wherever it is lower, the vacancy costs less by as much.", "An element's sites are numbered in the order in which the structure lists them."], "structure": {"cell": {"a": 3.34, "c": 50.445}, "sites": [["Zr", "3a", 0, 0, 0], ["Zr", "6c", 0, 0, 0.1918], ["Zr", "6c", 0, 0, 0.2819], ["Ga", "6c", 0, 0, 0.0967], ["C", "3b", 0, 0, 0.5], ["C", "6c", 0, 0, 0.3614]], "relaxed_in": "r²SCAN", "starting_structure": "a calculated one, made by putting other elements into a structure from the Materials Project or the Crystallography Open Database and relaxing it with the learned potential PET-OMat"}, "values": {"formation_energy_with_its_atom_put_in_its_element_eV": 2.93, "the_same_with_no_atom_moved_eV": 3.22, "element_as": "graphite (space group P6_3/mmc)", "change_of_net_moment_muB": 0.0}, "ground_state": {"method": "r²SCAN", "program": "dft", "energy_above_hull_meV_per_atom": 16, "magnetic_order": "none"}, "notes_on_the_results": {"notes": ["Of the sites that DFT relaxed, the cheapest is C2.", "Relaxing moves the nearest atoms: 6 Zr by 0.07 Å outwards.", "A learned potential (PET-OMat) gave DFT its first guesses, and found no other low minimum by pushing the atoms around this vacancy. Also relaxed: C1, 0.45 eV higher (its largest move is Zr's 0.07 Å). That comparison is only on the relaxation's coarser k-points."]}, "run_times": {"this_property": ["The learned potential PET-OMat, relaxations of a supercell with a vacancy (89 atoms, 2 defect positions): 64 s on 16 vCPUs (AMD EPYC).", "r²SCAN relaxation in a fixed cell, 3 runs (15 k-points): from 55 s (89 atoms, 4 steps) to 80 s (90 atoms, 4 steps) on 16 vCPUs (AMD EPYC), summing to 3.4 min.", "r²SCAN single point, 7 runs (89 atoms): from 31 s (15 k-points) to 4.2 min (108 k-points) on 16 vCPUs (AMD EPYC), summing to 14 min.", "r²SCAN single point, 2 runs (10 atoms): 10 s (135 k-points) and 70 s (972 k-points) on 4 vCPUs (Intel Xeon).", "Together these used 5.0 vCPU-hours.", "Its runs, timed or not, include those on the perfect crystal, but not any shared ones behind its element's energy."]}}